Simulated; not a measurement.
{"formula": "CaBiO3", "space_group": "R3", "property": "dielectric response", "method": {"name": "r²SCAN perturbation theory, at 0 K", "program": "dft", "known_error": "In our tests of r²SCAN on salts of Pb or Bi, without spin–orbit coupling, the static permittivity was typically 17% from the measured one and up to 68% (12 crystals), and no electronic permittivity under 10 was compared with a measurement."}, "notes": ["r²SCAN can greatly overstate the polar distortion of a salt of Pb or Bi, and the frequencies and the static permittivity may then be well off.", "The indices and the reflectance, at normal incidence, hold well below the gap and above the vibrations, and the polarisability is by Clausius and Mossotti's relation. A single permittivity is a mean over directions, and the single index and the reflectance follow from the mean electronic permittivity. The principal indices are listed lowest first, and the birefringence is their spread.", "Tensors have x along a and y in the plane of a and b, and a Born tensor is that of the atom at its site's listed position, with a row for each direction of the field. An element's sites are numbered in the structure's order.", "The listed frequencies are harmonic, at Γ and transverse, with each degenerate set given once. Stability away from Γ wasn't calculated.", "The static permittivity is for a cell that keeps its shape, so it leaves out any part from a piezoelectric strain.", "The remaining notes are on the crystal's structure and ground state.", "The gap in r²SCAN is typically 20 to 30% too narrow, by our tests."], "caution": "Some of these results are doubtful; see the notes after them.", "structure": {"cell": {"a": 5.881, "c": 14.836}, "sites": [["Ca", "3a", 0, 0, 0], ["Ca", "3a", 0, 0, 0.2218], ["Bi", "3a", 0, 0, 0.5028], ["Bi", "3a", 0, 0, 0.7159], ["O", "9b", 0.0677, 0.3403, 0.7813], ["O", "9b", 0.0711, 0.6801, 0.2821]], "relaxed_in": "r²SCAN", "starting_structure": "a calculated one from the Open Quantum Materials Database"}, "values": {"static_permittivity": 18.1, "electronic_permittivity": 4.71, "ionic_permittivity": 13.4, "refractive_index": 2.17, "principal_refractive_indices": [2.167, 2.167, 2.18], "birefringence": 0.013, "reflectance_below_the_gap": 0.136, "electronic_polarisability_Å3_per_formula_unit": 9.78, "static_permittivity_tensor": [[17.8, 0, 0], [0, 17.8, 0], [0, 0, 18.6]], "electronic_permittivity_tensor": [[4.7, 0, 0], [0, 4.7, 0], [0, 0, 4.75]], "born_charges_e": [{"site": "Ca1", "mean": 2.46, "tensor": [[2.62, 0.21, 0], [-0.21, 2.62, 0], [0, 0, 2.15]]}, {"site": "Ca2", "mean": 2.66, "tensor": [[2.82, -0.39, 0], [0.39, 2.82, 0], [0, 0, 2.34]]}, {"site": "Bi1", "mean": 4.31, "tensor": [[4.22, 0.32, 0], [-0.32, 4.22, 0], [0, 0, 4.49]]}, {"site": "Bi2", "mean": 4.44, "tensor": [[4.0, -0.37, 0], [0.37, 4.0, 0], [0, 0, 5.32]]}, {"site": "O1", "mean": -2.36, "tensor": [[-2.64, 0.35, 0.6], [0.22, -2.35, -0.54], [0.8, -0.5, -2.08]]}, {"site": "O2", "mean": -2.27, "tensor": [[-2.5, 0.1, 0.46], [0.07, -1.61, 0.23], [0.15, 0.26, -2.69]]}], "infrared_active_frequencies_cm-1": [96, 142, 176, 214, 228, 236, 251, 256, 270, 277, 295, 307, 394, 436, 458, 516, 525, 591], "permittivity_that_each_adds": [3.04, 0.47, 0.29, 0.38, 0.64, 2.75, 0.58, 0.02, 0.29, 1.62, 0.4, 1.48, 0.57, 0.32, 0.03, 0.42, 0.07, 0.01], "other_optical_frequencies_cm-1": [], "highest_polar_longitudinal_frequency_cm-1": 604}, "ground_state": {"method": "r²SCAN", "program": "dft", "energy_above_hull_meV_per_atom": 0, "magnetic_order": "none"}, "notes_on_the_results": {"notes": ["The k-mesh may be coarse for the vibrations. It wasn't refined further, since a small error in their forces would change the static permittivity by under 4%.", "Of the 13.4 that the ions add to the mean permittivity, 3.04 comes from the vibration at 96 cm⁻¹ (kinetic energy 92% Bi), 2.75 from that at 236 cm⁻¹ (81% O and 16% Ca) and 1.62 from that at 277 cm⁻¹ (87% O and 10% Ca). The polar vibrations' mean frequency, weighted by what each adds and taken over inverse squares, is 164 cm⁻¹.", "The lowest optical vibration's kinetic energy is 92% Bi, and the highest one's 100% O."]}, "run_times": {"this_property": ["r²SCAN DFPT Γ-point phonons, permittivity and Born charges with their ground state (10 atoms, 100 k-points, further k-points of its own for the field's response): 48 s on 16 vCPUs (AMD EPYC)."]}}